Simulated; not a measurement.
{"formula": "Rb2KBiF6", "space_group": "Fm-3m", "property": "surface energy and band edges", "of": {"face": "(1 1 0)", "termination": "2 F, with Rb2KBiF2 at 1.59 Å beneath it as cut"}, "method": {"name": "r²SCAN on a slab, with HSE06 for the band edges that are marked so", "program": "dft", "known_error": "In our tests on ten faces, ionisation energies were on average 0.4 eV off in HSE06 and 0.8 in r²SCAN, and up to 1.1 and 1.7 too low (MgO), and seven faces' affinities 0.3 and 0.4 eV off on average, and up to 0.9 and 1.2; the surface energy is untested."}, "notes": ["The band edges are the crystal's own, and leave out the face's states in the gap.", "The cut parts a slightly buckled plane of atoms, and a face that ends in the whole plane can have very different values.", "The cut breaks 18.9 Rb–F (3.36 Å) and 6.3 K–F (2.50 Å) bonds per nm², for the two new faces together.", "The slab is bare and stoichiometric. A learned potential (PET-OMat) chose its cut and starting positions, from which r²SCAN relaxed it, with its middle held. A reconstruction may have been missed.", "The remaining notes are on the crystal's structure and ground state.", "A real form can lie above another if it is made at high pressure or temperature. DFT can also misrank two forms, as r²SCAN puts rutile above anatase, and hcp Co above bcc.", "Without spin–orbit coupling, the gap in r²SCAN of a compound of Pb, Bi or Po can be far wider than the real one, as it is in PbTe and Bi₂Te₃.", "With spin–orbit coupling a gap in r²SCAN is usually too narrow, so it needn't be nearer the real one than the gap without."], "caution": "Some of these results are doubtful; see the notes after them.", "structure": {"cell": {"a": 9.486}, "sites": [["Rb", "8c", 0.25, 0.25, 0.25], ["K", "4a", 0, 0, 0], ["Bi", "4b", 0.5, 0.5, 0.5], ["F", "24e", 0.2633, 0, 0]], "relaxed_in": "r²SCAN", "starting_structure": "a measured one from the Crystallography Open Database", "slab": {"atoms": 60, "thickness_A": 20.1, "surface_cell": {"a": 6.71, "b": 9.49, "gamma": 90.0}}}, "values": {"surface_energy_J_per_m2": null, "ionisation_energy_eV": 5.94, "electron_affinity_eV": 0.66, "ionisation_energy_hse06_eV": 6.61, "electron_affinity_hse06_eV": 0.48, "gap_at_face_eV": 4.65, "filled_surface_states_above_valence_top_eV": 0.35, "empty_surface_states_below_conduction_bottom_eV": 0.28, "tensile_surface_stress_averaged_over_directions_N_per_m": -0.1, "outer_atoms_move_out_from_slab_middle_A": {"F": -0.57}}, "ground_state": {"method": "r²SCAN", "program": "dft", "energy_above_hull_meV_per_atom": 50, "magnetic_order": "none"}, "notes_on_the_results": {"notes": ["Relaxed in a learned potential, the crystal would itself distort in this face's cell. That may have lowered the surface energy by up to 0.19 J/m², so it isn't given as a value. The slab's free planes may have distorted too, so its other values are less sure.", "The lowest of the face's empty states lies only 0.94 eV under the vacuum level, and so may reach well outside the face.", "The values leave out spin–orbit coupling, which takes the crystal's gap from 5.28 to 4.53 eV, and can move both band edges.", "The remaining notes are on the crystal's structure and ground state.", "Another structure of this formula, one from Alexandria in space group P2_1/c, lies 43 meV per atom below the crystal."]}, "run_times": {"this_property": ["The learned potential PET-OMat, first guess at the structure, which DFT may not use (10 atoms): 9 s on 4 vCPUs (AMD EPYC).", "The learned potential PET-OMat, screening and relaxations of candidate slabs, 3 runs (at most 128 atoms): from 3.1 min (1 face) to 11 min (7 faces) on 16 vCPUs (AMD EPYC), summing to 18 min.", "r²SCAN single point, 10 runs: from 6 s (10 atoms, 54 k-points) to 72 s (50 atoms, 9 k-points, cell with vacuum) on 4 vCPUs (Intel Xeon), summing to 5.7 min.", "r²SCAN single point, 4 runs (cell with vacuum): from 13 s (50 atoms, 9 k-points) to 31 s (60 atoms, 9 k-points) on 16 vCPUs (Intel Xeon), summing to 91 s.", "r²SCAN relaxation in a fixed cell, 7 runs (cell with vacuum): from 16 s (30 atoms, 9 k-points, 6 steps) to 83 s (50 atoms, 9 k-points, 5 steps) on 16 vCPUs (Intel Xeon), summing to 4.5 min.", "r²SCAN single point with band energies, 3 runs (9 k-points, cell with vacuum): from 26 s (50 atoms, bands at 10 k-points) to 72 s (60 atoms, bands at 14 k-points) on 16 vCPUs (Intel Xeon), summing to 2.4 min.", "r²SCAN single point with band energies (10 atoms, 3×3×3 k-mesh, bands at 1 k-point): 8 s on 4 vCPUs (Intel Xeon).", "HSE06 single point with band energies (10 atoms, 3×3×3 k-mesh, bands at 2 k-points): 11 s on 16 vCPUs (Intel Xeon).", "HSE06 single point, 3 runs (4 k-points, cell with vacuum): from 24 s (30 atoms) to 63 s (40 atoms) on 16 vCPUs (Intel Xeon), summing to 1.9 min.", "Together these used 8.1 vCPU-hours.", "These runs were for 4 cuts of its faces together."]}}